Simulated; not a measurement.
{"capacitor": "A film of polar (Pca2₁) Hf₀.₅Zr₀.₅O₂ (111), 10 cation planes thick, at the polar bulk's lattice, between Ir(111) electrodes", "model": "It's a periodic stack at 0 K, which starts as one domain with abrupt, coherent interfaces, though the search may move their outermost anions. One slab of the electrode joins the film's top to the next image's bottom, which shorts the capacitor. The cell's area is 45.3 Å², each plane has 4 of the film's cations, and the electrodes are strained onto it. The alloy is one ordered arrangement, with the same composition in every layer, so its gap can differ from a random alloy's. Unless a change is named, the film starts stoichiometric, with each face ending in a whole plane of O, one for each outermost cation. Its polar axis is at about 55° to its normal. Polarisation is counted from the cubic fluorite's, with every O kept between its two planes of cations.", "method": "Plane-wave PAW DFT in VASP 6.6.1 at 520 eV, with 4 irreducible k-points, Gaussian smearing of 0.15 eV and no spin. For each face the learned potential PET-MAD proposed structures, from a basin-hopping search of the registry and the outermost atoms' places, at one orientation of the electrode. Where it found several low ones, they were ranked by three DFT steps each, in a film of 4 cation planes whose middle was held as in the bulk. The whole stack's atoms and its third cell vector were then relaxed in r²SCAN+rVV10, with PET-MAD proposing the steps. Every other method is a single point on that structure. A barrier is the distance from the Fermi level to the film's band edge, extrapolated to its outermost cations along the straight line of the electrostatic potential at its middle's atoms, whose slope is the field. In a polar (001) fluorite that line is fitted with a tail from each face, which falls to 31% a plane, so its field is the one that the middle would have without the faces' distortions. r²SCAN+rVV10's edges are those of a crystal that repeats the film's middle, on a Γ-centred mesh and without spin–orbit coupling. Each other method's edges are those, moved by its difference from r²SCAN+rVV10 in the bulk. r²SCAN+rVV10, PBEsol, LDA and RPBE, whose gaps are too small, are each self-consistent in the whole stack, as is TASK, whose gap is wider. The values with HSE06's edges keep r²SCAN+rVV10's potential and Fermi level in the stack. The polarisation is the Berry phase of the crystal that repeats the middle, and the displacement field adds the electrons' response to the film's field, by PBEsol's optical permittivity. A layer's offset is null where it lacks a fifth or more of the bulk's anions. A contact is a pair within 1.2 times the sum of its covalent radii, and isn't a bond where anions lie between two metals.", "known_errors": "These ideal interfaces miss our marks against measured ones, which are rough, oxidised and full of defects. Our 52 barriers with HSE06's edges are a mean of 0.6 eV (28%) off, counting three that we couldn't calculate as wholly wrong, and their changes between electrodes 0.47 eV (94%), with 71% of signs right. In GaN the Fermi level always came out too near the valence band, by up to 1.2 eV. In our own tests, HSE06 in the whole stack differed from its edges alone by a mean of 0.15 eV, and by up to 0.7 (25%). An electrode twice as thick moved two stacks' barriers by up to 0.07 eV (3%), and Quantum ESPRESSO matched VASP's PBEsol barriers to a mean of 0.01 eV (under 1%). The barriers' changes on switching also miss our mark. Eight are a mean of 0.7 eV (130%) from measured ones, which is worse than guessing no change. SrRuO₃'s screening length on BaTiO₃ is 2.1 and 3.4 times two measured ones. An electrode twice as thick moved two stacks' changes by 0.05 eV (14 and 10%). Faces of nearly the same energy can have very different barriers, and the search can miss a lower one. Between HfO₂, Hf₀.₅Zr₀.₅O₂ and ZrO₂ on one electrode, beyond the usual shift between those films, 30% of the barriers differed by over 0.25 eV (14% of their mean), and the worst by 2.5 eV, which can reverse the change on switching. So such a difference may come from the face that was found, and not from the film or electrode.", "numerical_checks": "The relaxation took 5 DFT points, and left a largest force of 0.012 eV/Å. A single point with spin ended with no moment over 0.05 µB. A finer k-mesh moves PBEsol's barriers by up to 0.004 eV (0.1% of its gap), and the voltage across the film from 0.131 to 0.134 V (by 2%).", "the_film's_bulk": {"lattice": "stress-free", "atoms_in_its_cell": 12, "that_cell's_r²SCAN+rVV10_edges_A": [5.245, 5.035, 5.057], "angles_deg": [90.0, 90.0, 90.0], "gaps_eV": {"r²SCAN+rVV10": 4.59, "PBEsol": 4.03, "LDA": 3.97, "RPBE": 4.14, "TASK": 5.33, "HSE06": 5.75}, "the_polar_phase's_r²SCAN+rVV10_polarisation_across_the_film_uC_per_cm2": 31.9, "its_PBEsol_optical_permittivity": 5.31}, "the_electrodes": {"crystal": "fcc Ir", "face": "Ir(111)", "r²SCAN+rVV10_bulk_a_b_c_A": [3.847, 3.847, 3.847], "principal_strains_to_fit_the_film_percent": [1.8, -0.8], "atomic_planes": 5, "atoms_in_its_first_plane": {"Ir": 7}}, "on_switching": {"about": "The downward state is the upward one inverted. Each polarity has its own lowest interfaces, so these include any change in their bonding or registry, which a real electrode may not follow. The effective screening length is ε₀ times the barrier's change over the displacement field's, and is negative where that bonding outweighs the imperfect screening.", "either_electrode": {"electron_barrier_with_the_polarisation_pointing_away_less_towards_it_eV": {"r²SCAN+rVV10": -0.15, "PBEsol": -0.13, "LDA": -0.13, "RPBE": -0.14, "TASK": -0.15, "the_methods_agree_in_sign": "yes", "PBEsol_on_a_finer_k-mesh": -0.13}, "r²SCAN+rVV10_effective_screening_length_A": -0.02}}, "polarised_upwards": {"outcome": "It stays polar, with 103% of the bulk's polarisation across its middle.", "between_the_outermost_cation_planes_A": 26.53, "barriers_at_the_bottom_and_top_eV": {"HSE06's edges on r²SCAN+rVV10's line-up": {"for_electrons": [2.58, 2.73], "for_holes": [3.16, 3.01]}, "r²SCAN+rVV10": {"for_electrons": [2.16, 2.31], "for_holes": [2.42, 2.28]}, "PBEsol": {"for_electrons": [1.86, 1.99], "for_holes": [2.15, 2.02]}, "LDA": {"for_electrons": [1.8, 1.92], "for_holes": [2.17, 2.04]}, "RPBE": {"for_electrons": [1.92, 2.06], "for_holes": [2.2, 2.06]}, "TASK": {"for_electrons": [2.58, 2.73], "for_holes": [2.73, 2.58]}, "PBEsol_on_a_finer_k-mesh": {"for_electrons": [1.86, 1.99], "for_holes": [2.16, 2.02]}}, "upward_field_in_the_film_MV_per_cm": {"r²SCAN+rVV10": 0.6, "PBEsol": 0.5, "LDA": 0.5, "RPBE": 0.5, "TASK": 0.6}, "r²SCAN+rVV10_in_the_middle": {"upward_polarisation_of_its_structure_at_no_field_uC_per_cm2": 33.0, "upward_displacement_field_uC_per_cm2": 33.3, "strain_across_the_film_percent": 0.0}, "r²SCAN+rVV10_cation_planes_from_the_bottom": {"height_A": [0.0, 2.95, 5.9, 8.85, 11.8, 14.75, 17.71, 20.66, 23.6, 26.53], "cations'_offset_above_their_layer's_anions_A": [0.13, 0.18, 0.17, 0.17, 0.17, 0.17, 0.17, 0.17, 0.17, 0.23], "that_offset_in_the_bulk_A": [0.17, 0.17, 0.17, 0.17, 0.17, 0.17, 0.17, 0.17, 0.17, 0.17], "states_at_the_Fermi_level_per_eV_and_cation": [0.053, 0.0031, 0.00017, 1e-05, 5.8e-07, 5.5e-07, 9.1e-06, 0.0002, 0.0041, 0.073], "nearest_phase_of_each_layer": ["polar upwards", "polar upwards", "polar upwards", "polar upwards", "polar upwards", "polar upwards", "polar upwards", "polar upwards", "polar upwards", "polar upwards, but distorted"], "cations'_mean_Bader_charge_e": [2.6, 2.67, 2.67, 2.67, 2.67, 2.67, 2.67, 2.67, 2.67, 2.55]}, "r²SCAN+rVV10_interfaces": {"bottom": {"outermost_cations_to_the_electrode's_first_plane_A": 2.95, "that_plane's_buckling_A": 0.16, "outermost_non-metals'_heights_beyond_those_cations_A": {"O": [0.42, 0.77, 0.87, 1.01]}, "contacts_from_the_film_to_the_electrode": [{"pair": "O–Ir", "per_nm2": 8.8, "shortest_and_mean_A": [1.98, 2.14]}, {"pair": "Hf–Ir", "per_nm2": 15.5, "shortest_and_mean_A": [2.99, 3.45]}, {"pair": "Zr–Ir", "per_nm2": 13.3, "shortest_and_mean_A": [3.06, 3.39]}], "Bader_charge_of_the_electrode's_nearer_half_e_per_nm2": 0.71, "outermost_non-metals'_mean_Bader_charges_e": {"O": -1.22}, "search": "PET-MAD relaxed 192 structures, and DFT tried 2. In J/m² over the chosen one they had 0.00, 0.03 in r²SCAN+rVV10, roughly, and 0.00, 0.07 on PET-MAD."}, "top": {"outermost_cations_to_the_electrode's_first_plane_A": 2.77, "that_plane's_buckling_A": 0.18, "outermost_non-metals'_heights_beyond_those_cations_A": {"O": [-0.31, 0.62, 0.73, 0.78]}, "contacts_from_the_film_to_the_electrode": [{"pair": "O–Ir", "per_nm2": 6.6, "shortest_and_mean_A": [2.03, 2.08]}, {"pair": "Zr–Ir", "per_nm2": 15.5, "shortest_and_mean_A": [2.88, 3.31]}, {"pair": "Hf–Ir", "per_nm2": 13.3, "shortest_and_mean_A": [2.95, 3.28]}], "Bader_charge_of_the_electrode's_nearer_half_e_per_nm2": -1.34, "outermost_non-metals'_mean_Bader_charges_e": {"O": -1.24}, "search": "PET-MAD relaxed 192 structures, and DFT tried 3. In J/m² over the chosen one they had 0.00, 0.08, 0.00 in r²SCAN+rVV10, roughly, and 0.00, 0.04, 0.06 on PET-MAD."}}, "r²SCAN+rVV10_structure": {"formula": "O80Hf20Zr20Ir35", "cell_A": [[-3.486, 6.227, 0.0], [-7.27, 0.0, 0.0], [1.004, 0.66, 41.059]], "only_these_atoms_are_printed": "those from 0.7 Å inside the outermost cations' planes to 3.7 Å outside", "atoms_x_y_z_A": "Ir -6.44 0.17 -3.02; Ir -5.84 2.79 -2.99; Ir -7.91 4.58 -2.99; Ir -3.87 1.03 -2.97; Ir -1.21 1.89 -2.92; Ir -3.28 3.71 -2.88; Ir -5.33 5.47 -2.86; O -7.90 4.50 -1.01; O -1.07 1.66 -0.87; O -3.32 4.15 -0.77; O -5.50 5.35 -0.51; O -5.65 1.18 -0.42; Hf -3.54 6.19 -0.18; Zr -5.19 3.17 -0.03; Zr -3.91 0.00 -0.02; Hf -8.97 3.24 0.22; O -3.44 2.01 0.56; O -4.72 1.53 25.97; O -4.55 5.80 26.22; Hf -6.45 0.31 26.40; Hf -8.07 3.64 26.55; Zr -2.93 0.30 26.56; Zr -4.26 3.55 26.62; O -2.39 2.40 27.15; O -6.17 3.98 27.26; O -8.25 5.64 27.31; Ir -1.81 2.80 29.19; Ir -7.02 1.03 29.26; Ir -6.38 3.73 29.30; Ir -3.81 4.63 29.31; Ir -8.45 5.53 29.33; Ir -4.39 1.95 29.35; Ir -2.34 0.18 29.37"}}, "run_times": ["r²SCAN+rVV10 relaxation of the film's bulk crystal in VASP (12 atoms): 830 s on 32 vCPUs (AMD EPYC).", "r²SCAN+rVV10, PBEsol, LDA, RPBE, TASK band edges of the film's bulk crystal in VASP (12 atoms): 117 s on 32 vCPUs (AMD EPYC).", "HSE06 band edges of the film's bulk crystal in VASP (12 atoms): 3,415 s on 32 vCPUs (AMD EPYC).", "r²SCAN+rVV10 Berry phases and PBEsol optical permittivity of the film's bulk crystal in VASP (12 atoms): 938 s on 32 vCPUs (AMD EPYC).", "r²SCAN+rVV10 relaxation of an electrode's bulk crystal in VASP (4 atoms): 359 s on 16 vCPUs (AMD EPYC).", "search for an interface's structure with the learned potential PET-MAD, 2 runs (71 atoms): 267 to 488 s each on 32 vCPUs (AMD EPYC, Intel Xeon).", "first relaxation of a capacitor with the learned potential PET-MAD, 5 runs (83 to 155 atoms): 11 to 17 s each on 8 vCPUs (Intel Xeon).", "r²SCAN+rVV10 relaxation of a capacitor in VASP, with steps from PET-MAD, 5 runs (83 to 155 atoms): 1,301 to 6,130 s each on 32 vCPUs (AMD EPYC, Intel Xeon).", "r²SCAN+rVV10 single point of a capacitor in VASP, with Bader charges by critic2 (155 atoms): 1,938 s on 32 vCPUs (AMD EPYC).", "PBEsol, LDA, RPBE single points of a capacitor in VASP (155 atoms): 1,650 s on 32 vCPUs (AMD EPYC).", "PBEsol single point of a capacitor in VASP (155 atoms): 2,616 s on 32 vCPUs (Intel Xeon).", "r²SCAN+rVV10 single point of a capacitor with spin in VASP (155 atoms): 3,388 s on 32 vCPUs (AMD EPYC).", "TASK single point of a capacitor in VASP (155 atoms): 1,655 s on 32 vCPUs (AMD EPYC).", "r²SCAN+rVV10 band edges and Berry phase of a crystal that repeats the film's middle in VASP (12 atoms): 78 s on 32 vCPUs (AMD EPYC)."]}